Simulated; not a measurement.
{"what": "The passage of one Ir atom through monolayer 1H-MoTe₂ with one Te vacancy in the upper face.", "series": ["Metals through monolayer 1H-MoTe₂ with one Te vacancy in the upper face (the metal changes)", "Ir through openings in monolayer 1H-MoTe₂ (the opening changes)", "Ir through sheets with one chalcogen vacancy in the upper face (the sheet changes)"], "method": "Plane-wave PAW DFT in our DFT code, with a smooth cutoff about 570 eV, Gaussian smearing of 0.01 eV, a dipole correction and a search for lower electronic states at each minimum and top. Structures, and every value that names no other method, are from r²SCAN+rVV10 on Γ alone, at its own lattice constant. The values of HSE06+rVV10, rev-vdW-DF2, RPBE are single points at those structures, and not their own minima or saddles. HSE06's rVV10 has our DFT code's own fitted damping. RPBE has no dispersion. Each value under energies includes the change that r²SCAN+rVV10 gave on a Γ-centred 3×3 k-mesh. The periodic cell is neutral, with one guest, and the sheet free-standing, with no substrate, metal film or field. Energies are static, with no zero-point or thermal terms, and with collinear spin and no spin–orbit coupling.", "search": "The learned potential PET-MAD-S 1.6 proposed the structures: it dropped the atom on up to ten spots of each face (or of one, where they're alike) and put it at 16 random places in the sheet, all within 2.6 Å of the defect's middle, and relaxed 11 ways through, of which 2 had their minima relaxed in DFT. The minima and tops given here were then relaxed in r²SCAN+rVV10, with every atom free and the cell fixed, the tops by a climbing elastic band. The atom was also dropped into the widest channel, and straight over the potential's best landing, in r²SCAN+rVV10 itself. The path is the lowest over all those hops, which may be joined through copies by symmetry. Hops that looked far lower than the highest weren't climbed. No path was tried on which the atom stays behind in place of one of the sheet's, so a lower route may exist.", "lab_check": "The barriers are unchecked, as we found no measured one for a metal's passage through a known opening. Against related measurements, mostly on supported sheets or bulk crystals, r²SCAN+rVV10 missed two of our marks. Taking a top under the free atom's energy plus 0.3 eV as passable, it gave 4 of 5 reported outcomes (3 of them inferred with DFT's help), but not the only one that was blocked, Au at bilayer silica. For K on graphene it gave a binding 46% (0.46 eV) stronger, and a height just over 7% lower, than those on graphite, against marks of 25% and 7%. It met our marks on 6 bond lengths in graphene's holes (1.2% off on average; 4 are EXAFS fits of N-doped carbon powders) and on adatoms' sites and magnetism (5 of 6 right, but not Co's site).", "known_errors": "The search can miss a lower path or minimum. A second one, with other random starts and twice the effort, moved 5 of 58 random cases' barriers by over 0.1 eV: one down by 0.4 eV (53%), and four up by 8 to 14%. Another learned potential led DFT to a barrier over 0.1 eV lower in 2 of 27 (by 4 to 5%), and to such a deeper minimum in 1 of 28 (by 7% of its binding). Cells about twice as large moved 10 barriers by 0.05 eV on average (1.5% of their mean, but 45% of the smallest), and their binding energies by up to 7%, though the cases that depend most on the k-mesh weren't among them. In 4 cases VASP, on the same structures, differed by up to 0.02 eV in the barrier (at most 8%) and up to 0.13 eV in the binding energy (29% of that one).", "definitions": "A minimum counts if the guest has pulled none of the sheet's atoms from its place and lies within 3.4 Å of the defect's axis, or else only where no other was found. A landing is the lowest such one that an atom dropped from that side relaxed into, which can lie within the sheet, or at which the proposed paths stopped at over 2.3 Å from the middle on that side, if the way from there has the same top. A barrier is the path's top over that landing, so it leaves out the energy to get away again afterwards. The binding energy is the free atom's and the empty sheet's, less that of the deepest minimum that counts, which needn't lie on the path. A height is over the sheet's middle plane, as that lies about the atom. The solid metal is fcc Ir.", "empty_sheet": {"cell": "Mo21Te41", "unstrained_lattice_constant_A": 3.54, "faces_are_alike": false, "widest_straight_channel_radius_to_the_nuclei_A": 1.93, "cell_moment_muB": {"r²SCAN+rVV10": 0.0, "HSE06+rVV10": 0.0, "rev-vdW-DF2": 0.0, "RPBE": 0.0}, "highest_filled_and_lowest_empty_level_from_the_upper_vacuum_eV": {"r²SCAN+rVV10": [-5.1, -4.12], "HSE06+rVV10": [-5.35, -3.97]}, "about": "This is the lowest form that was found from starts near the plain cut. One whose atoms have hopped to other sites could be lower.", "largest_move_as_the_opening_relaxed_A": 0.22}, "free_atom_moment_muB": {"r²SCAN+rVV10": 3.0, "HSE06+rVV10": 3.0, "rev-vdW-DF2": 3.0, "RPBE": 3.0}, "energies": {"barrier_from_above_eV": {"r²SCAN+rVV10": 3.18, "HSE06+rVV10": 3.29, "rev-vdW-DF2": 3.15, "RPBE": 2.93}, "barrier_from_below_eV": {"r²SCAN+rVV10": 0.04, "HSE06+rVV10": 0.08, "rev-vdW-DF2": 0.05, "RPBE": 0.1}, "binding_energy_eV": {"r²SCAN+rVV10": 6.66, "HSE06+rVV10": 6.57, "rev-vdW-DF2": 6.83, "RPBE": 5.61}, "top_over_the_free_atom_eV": {"r²SCAN+rVV10": -3.48, "HSE06+rVV10": -3.28, "rev-vdW-DF2": -3.68, "RPBE": -2.68}, "deepest_minimum_over_the_solid_metal_eV": {"r²SCAN+rVV10": 0.92}, "top_over_the_solid_metal_eV": {"r²SCAN+rVV10": 4.11}, "deepest_minimum_over_an_adatom_on_the_perfect_sheet_eV": {"r²SCAN+rVV10": -3.21, "HSE06+rVV10": -3.2, "rev-vdW-DF2": -3.17, "RPBE": -2.89}, "top_over_an_adatom_on_the_perfect_sheet_eV": {"r²SCAN+rVV10": -0.03, "HSE06+rVV10": 0.08, "rev-vdW-DF2": -0.02, "RPBE": 0.04}}, "agreement": {"barrier_from_above": "The 4 functionals span 0.36 eV (11% of r²SCAN+rVV10's value), and agree on the sign.", "binding_energy": "The 4 functionals span 1.22 eV (18% of r²SCAN+rVV10's value), and agree on the sign.", "top_over_the_free_atom": "The 4 functionals span 1.00 eV (29% of r²SCAN+rVV10's value), and agree on the sign."}, "rates": {"about": "log₁₀ of the passages a second of an atom at the upper landing, by Arrhenius's law with an assumed, and not calculated, attempt frequency of 10¹³ per second. It leaves out getting away on the far side, and the atom's leaving by easier ways.", "at_100_C": {"r²SCAN+rVV10": -29.9, "HSE06+rVV10": -31.4, "rev-vdW-DF2": -29.5, "RPBE": -26.6, "spread_in_decades": 4.9}, "at_400_C": {"r²SCAN+rVV10": -10.8, "HSE06+rVV10": -11.6, "rev-vdW-DF2": -10.6, "RPBE": -8.9, "spread_in_decades": 2.7}}, "landing_from_above": {"height_A": 1.22, "nearest_neighbours_A": {"Mo": [2.38, 2.38, 2.91], "Te": [2.83, 2.84]}, "guest_hirshfeld_moment_muB": 0.37, "guest_bader_charge_e": -0.68, "largest_move_of_a_sheet_atom_A": 0.38, "cell_moment_muB": {"r²SCAN+rVV10": 1.0, "HSE06+rVV10": 1.0, "rev-vdW-DF2": 1.0, "RPBE": 1.0}, "highest_filled_and_lowest_empty_level_from_the_upper_vacuum_eV": {"r²SCAN+rVV10": [-4.85, -4.32], "HSE06+rVV10": [-5.12, -4.17]}}, "landing_from_below": {"height_A": -2.77, "nearest_neighbours_A": {"Te": [2.47, 2.47, 2.49], "Mo": [2.76]}, "guest_hirshfeld_moment_muB": 0.42, "guest_bader_charge_e": -0.52, "largest_move_of_a_sheet_atom_A": 0.32, "cell_moment_muB": {"r²SCAN+rVV10": 1.0, "HSE06+rVV10": 1.0, "rev-vdW-DF2": 1.0, "RPBE": 1.0}, "highest_filled_and_lowest_empty_level_from_the_upper_vacuum_eV": {"r²SCAN+rVV10": [-5.01, -4.53], "HSE06+rVV10": [-5.28, -4.32]}}, "top_of_the_path": {"height_A": -2.52, "nearest_neighbours_A": {"Te": [2.46, 2.5, 2.5], "Mo": [2.58]}, "guest_hirshfeld_moment_muB": 0.4, "guest_bader_charge_e": -0.57, "sheet_bonds_opened": ["Mo–Te from 2.71 to 3.38 Å"], "largest_move_of_a_sheet_atom_A": 0.5, "cell_moment_muB": {"r²SCAN+rVV10": 1.0, "HSE06+rVV10": 1.0, "rev-vdW-DF2": 1.0, "RPBE": 1.0}, "highest_filled_and_lowest_empty_level_from_the_upper_vacuum_eV": {"r²SCAN+rVV10": [-4.93, -4.51], "HSE06+rVV10": [-5.18, -4.35]}, "energy_of_bending_the_sheet_alone_eV": 1.82}, "path": {"about": "From above to below, in r²SCAN+rVV10, without the finer mesh. Energies count from the landing from above, and the images' include the smearing's entropy.", "steps": [{"minimum_eV": 0.0, "height_A": 1.22, "nearest_neighbours_A": {"Mo": [2.38, 2.38, 2.91], "Te": [2.83, 2.84]}}, {"hop": "not climbed, as it looked far lower than the highest"}, {"minimum_eV": 0.42, "height_A": 0.08, "nearest_neighbours_A": {"Mo": [2.44, 2.61, 2.8], "Te": [2.61, 2.62, 2.71, 2.92]}}, {"hop": "climbed", "top_eV": 3.22, "images_height_A": [0.08, -0.31, -0.56, -0.31, -0.01, -0.67, -1.48, -2.52, -2.77], "images_eV": [0.42, 1.19, 1.15, 1.08, 0.96, 1.51, 2.21, 3.22, 3.18], "images_cell_moment_muB": [1.0, 1.0, 1.0, 1.0, 1.0, 1.0, 1.0, 1.0, 1.0], "its_dips_relaxed": [{"minimum_eV": 0.96, "height_A": 0.01, "nearest_neighbours_A": {"Mo": [2.48, 2.88, 2.88], "Te": [2.61, 2.61, 2.62, 2.62]}}]}, {"minimum_eV": 3.18, "height_A": -2.77, "nearest_neighbours_A": {"Te": [2.47, 2.47, 2.49], "Mo": [2.76]}}], "crosses_this_far_from_the_axis_A": 3.1, "higher_paths_tops_eV": [3.54]}, "structures": {"about": "Cartesian positions in Å, from r²SCAN+rVV10, of the guest and of 24 of the sheet's atoms about its way.", "cell": [[15.928, 3.065, 0.0], [-10.619, 12.261, 0.0], [0.0, 0.0, 18.0]], "empty": ["Mo -1.62 0.94 -0.09", "Te 0.00 0.00 -2.02", "Te -1.71 2.95 1.76", "Te -1.78 3.03 -1.82", "Mo 3.49 -2.02 -0.03", "Te 5.26 -3.04 1.79", "Mo 1.62 0.93 -0.09", "Te 3.41 0.00 1.76", "Te 3.51 0.03 -1.82", "Mo 0.00 4.03 -0.03", "Te 1.71 2.94 1.76", "Te 1.78 3.02 -1.81", "Mo -1.76 -5.09 0.01", "Te -0.01 -6.11 1.82", "Te 0.00 -6.14 -1.76", "Mo -3.49 -2.02 -0.03", "Te -1.70 -2.95 1.76", "Te -1.73 -3.06 -1.82", "Te -3.40 0.01 1.76", "Te -3.51 0.03 -1.81", "Mo 1.75 -5.08 0.02", "Mo -0.01 -1.87 -0.09", "Te 1.69 -2.94 1.76", "Te 1.72 -3.06 -1.81"], "landing_from_above": ["Ir 0.74 -0.43 1.14", "Mo -1.58 0.92 0.01", "Te 0.06 -0.03 -1.93", "Te -1.64 2.96 1.79", "Te -1.74 2.98 -1.76", "Mo 3.51 -2.03 0.07", "Te 5.29 -3.07 1.85", "Mo 1.81 1.25 -0.17", "Te 3.44 0.06 1.85", "Te 3.56 0.00 -1.82", "Mo 0.05 4.06 -0.04", "Te 1.79 3.10 1.78", "Te 1.79 3.22 -2.00", "Mo -1.83 -5.10 -0.05", "Te -0.05 -6.11 1.77", "Te 0.01 -6.12 -1.79", "Mo -3.50 -2.08 -0.04", "Te -1.80 -3.09 1.78", "Te -1.90 -3.15 -2.00", "Te -3.38 -0.05 1.79", "Te -3.45 0.01 -1.76", "Mo 1.74 -5.07 0.02", "Mo -0.18 -2.19 -0.17", "Te 1.67 -3.01 1.85", "Te 1.78 -3.08 -1.82"], "landing_from_below": ["Ir -0.01 -2.12 -2.97", "Mo -1.63 0.85 -0.12", "Te 0.01 0.25 -2.22", "Te -1.71 2.89 1.74", "Te -1.81 3.04 -1.77", "Mo 3.56 -1.98 -0.07", "Te 5.26 -3.03 1.80", "Mo 1.65 0.85 -0.13", "Te 3.41 -0.01 1.76", "Te 3.55 0.04 -1.85", "Mo 0.00 4.04 0.00", "Te 1.71 2.89 1.74", "Te 1.81 3.05 -1.76", "Mo -1.75 -5.12 0.00", "Te 0.00 -6.08 1.83", "Te 0.00 -6.15 -1.78", "Mo -3.56 -1.99 -0.06", "Te -1.66 -2.89 1.63", "Te -1.99 -3.18 -1.94", "Te -3.40 -0.01 1.76", "Te -3.55 0.04 -1.84", "Mo 1.74 -5.10 0.00", "Mo -0.02 -1.74 -0.23", "Te 1.64 -2.87 1.62", "Te 1.98 -3.17 -1.94"], "top_of_the_path": ["Ir 0.06 -2.12 -2.74", "Mo -1.60 0.86 -0.12", "Te 0.03 0.34 -2.25", "Te -1.70 2.90 1.76", "Te -1.81 3.06 -1.76", "Mo 3.60 -1.99 -0.11", "Te 5.25 -3.03 1.80", "Mo 1.64 0.90 -0.14", "Te 3.41 -0.02 1.73", "Te 3.56 0.06 -1.86", "Mo 0.00 4.05 0.01", "Te 1.72 2.91 1.75", "Te 1.82 3.09 -1.77", "Mo -1.76 -5.15 -0.01", "Te 0.01 -6.07 1.83", "Te 0.00 -6.16 -1.79", "Mo -3.58 -2.03 -0.06", "Te -1.70 -2.95 1.66", "Te -2.03 -3.23 -1.94", "Te -3.38 -0.02 1.76", "Te -3.54 0.03 -1.82", "Mo 1.75 -5.13 -0.03", "Mo -0.21 -1.63 -0.22", "Te 1.58 -2.81 1.51", "Te 2.12 -3.26 -2.04"]}, "run_times": ["relaxation with r²SCAN+rVV10 in our DFT code (3 atoms): 9 s on 8 vCPUs (AMD EPYC).", "starting structures, relaxed by the learned potential PET-MAD-S 1.6 (62 atoms): 33 s on 4 vCPUs (AMD EPYC).", "r²SCAN+rVV10 relaxations in our DFT code, with searches for lower electronic states, 27 runs (62 to 63 atoms): 121 to 1,380 s each on 16 vCPUs (AMD EPYC, Intel Xeon).", "a search for resting places and paths, by the learned potential PET-MAD-S 1.6 (63 atoms): 1,009 s on 8 vCPUs (AMD EPYC).", "r²SCAN+rVV10 climbing elastic band in our DFT code, with a search for lower electronic states at its top, 2 runs (63 atoms): 3,997 to 4,866 s each on 16 vCPUs (AMD EPYC).", "single points in our DFT code, with searches for lower electronic states, by r²SCAN+rVV10, rev-vdW-DF2, RPBE, 5 runs (1 to 63 atoms): 139 to 2,317 s each on 16 vCPUs (AMD EPYC).", "HSE06+rVV10 single point in our DFT code, started from r²SCAN+rVV10's, with searches for lower electronic states, 5 runs (1 to 63 atoms): 32 to 144 s each on one H200.", "single points in our DFT code, with searches for lower electronic states, by r²SCAN+rVV10 (62 atoms): 404 s on 16 vCPUs (AMD EPYC).", "r²SCAN+rVV10 relaxation of the solid metal in our DFT code (1 atoms): 9 s on 8 vCPUs (AMD EPYC)."]}